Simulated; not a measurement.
{"formula": "Ca2SiB2O7", "space_group": "P-42_1m", "property": "phonon spectrum", "method": {"name": "harmonic phonons by finite displacements in r²SCAN", "program": "The DFT code for the forces and phonopy 4.13 for the interpolation, with our own scripts for the force constants and sums", "known_error": "In our tests of r²SCAN on insulators without moments, the highest optical frequency at Γ, without any longitudinal shift, was typically 1.3% from the measured one (91 crystals) and the entropy at 298 K 1.2% (62), with nine in ten within about 6 and 4%, but one soft polar mode was 30% too low."}, "notes": ["The force constants are from frozen waves at 7 distinct wavevectors, on a superlattice that is at least 17 Å across.", "The LO–TO splitting is from Born charges and ε∞ found by perturbation theory with r²SCAN.", "The optical frequencies at Γ are without the shift of the longitudinal modes.", "The sums over the modes are given whether or not the crystal survives to each temperature, and leave out anharmonicity and thermal expansion.", "An instability between the calculated wavevectors could be missed, as could a weak one to a uniform strain.", "The Debye temperature is that of a Debye spectrum with the same mean frequency, and can lie far from the usual one, which rests on the sound waves.", "The dispersion's lines are in the reciprocal axes of the conventional cell, and run from Γ up to the wave that doubles the primitive cell. A point with * is interpolated, which is least sure for the lowest branches, and can make a real mode imaginary. At ζ = 0 the longitudinal modes have their shift for that direction.", "The remaining notes are on the crystal's structure and ground state.", "The gap in r²SCAN is typically 20 to 30% too narrow, by our tests."], "structure": {"cell": {"a": 7.103, "c": 4.806}, "sites": [["Ca", "4e", 0.1604, 0.6604, 0.4895], ["Si", "2a", 0, 0, 0], ["B", "4e", 0.3671, 0.8671, 0.0381], ["O", "2c", 0, 0.5, 0.8413], ["O", "4e", 0.3559, 0.8559, 0.7513], ["O", "8f", 0.0788, 0.1763, 0.813]], "relaxed_in": "r²SCAN", "starting_structure": "a measured one from the Crystallography Open Database"}, "values": {"has_imaginary_modes": false, "highest_frequency_cm-1": 1345, "optical_frequencies_at_gamma_cm-1": [154, 156, 156, 208, 210, 213, 213, 228, 228, 232, 233, 254, 259, 271, 271, 280, 294, 294, 301, 301, 311, 340, 345, 357, 357, 366, 368, 375, 395, 395, 405, 427, 432, 432, 448, 448, 487, 528, 537, 537, 575, 600, 621, 621, 627, 648, 648, 648, 713, 735, 735, 759, 769, 866, 866, 871, 871, 904, 911, 912, 912, 929, 952, 1089, 1089, 1139, 1139, 1190, 1214], "highest_longitudinal_frequency_at_gamma_cm-1": 1343, "frequencies_at_zone_boundary_cm-1": {"X": [109, 109, 123, 123, 179, 179, 189, 189, 200, 200, 221, 221, 244, 244, 258, 258, 265, 265, 284, 284, 288, 288, 327, 327, 341, 341, 359, 359, 365, 365, 370, 370, 410, 410, 447, 447, 464, 464, 492, 492, 510, 510, 530, 530, 592, 592, 632, 632, 680, 680, 691, 691, 762, 762, 765, 765, 865, 865, 886, 886, 902, 902, 929, 929, 984, 984, 1089, 1089, 1146, 1146, 1200, 1200], "Z": [135, 135, 164, 164, 164, 173, 190, 203, 203, 212, 212, 227, 233, 233, 234, 237, 243, 265, 265, 282, 285, 291, 291, 309, 335, 343, 347, 358, 366, 366, 404, 410, 410, 412, 428, 442, 442, 466, 466, 478, 506, 530, 530, 586, 618, 618, 624, 644, 646, 646, 664, 705, 730, 730, 768, 768, 861, 861, 873, 875, 882, 890, 911, 911, 918, 961, 1080, 1080, 1161, 1161, 1225, 1344], "M": [145, 145, 156, 156, 164, 164, 165, 165, 212, 212, 228, 228, 228, 228, 252, 252, 260, 260, 290, 290, 300, 300, 310, 310, 324, 324, 365, 365, 388, 388, 397, 397, 400, 400, 437, 437, 454, 454, 457, 457, 505, 505, 577, 577, 582, 582, 617, 617, 679, 679, 702, 702, 750, 750, 762, 762, 850, 850, 908, 908, 909, 909, 918, 918, 1015, 1015, 1070, 1070, 1144, 1144, 1197, 1197], "A": [151, 151, 171, 171, 175, 175, 184, 184, 204, 204, 214, 214, 239, 239, 240, 240, 259, 259, 290, 290, 296, 296, 311, 311, 319, 319, 352, 352, 377, 377, 396, 396, 405, 405, 445, 445, 458, 458, 463, 463, 489, 489, 575, 575, 581, 581, 618, 618, 698, 698, 701, 701, 722, 722, 762, 762, 854, 854, 885, 885, 900, 900, 908, 908, 975, 975, 1057, 1057, 1175, 1175, 1261, 1261], "R": [157, 157, 168, 168, 179, 179, 194, 194, 202, 202, 217, 217, 226, 226, 243, 243, 262, 262, 271, 271, 285, 285, 301, 301, 343, 343, 352, 352, 364, 364, 376, 376, 417, 417, 449, 449, 466, 466, 489, 489, 503, 503, 533, 533, 599, 599, 635, 635, 674, 674, 694, 694, 732, 732, 769, 769, 862, 862, 863, 863, 899, 899, 911, 911, 956, 956, 1070, 1070, 1162, 1162, 1278, 1278]}, "dispersion_cm-1": {"(ζ, 0, 0)": {"ζ = 0": [0, 0, 0, 154, 156, 156, 208, 210, 213, 217, 228, 232, 233, 234, 254, 259, 271, 280, 283, 294, 295, 301, 311, 322, 340, 345, 357, 358, 366, 368, 375, 395, 405, 405, 427, 432, 432, 448, 483, 487, 528, 537, 542, 575, 600, 621, 626, 627, 648, 648, 706, 713, 735, 759, 769, 789, 866, 866, 871, 894, 904, 911, 912, 929, 952, 996, 1089, 1095, 1139, 1156, 1190, 1214], "ζ = 1/4*": [58, 67, 108, 146, 154, 165, 190, 200, 209, 221, 224, 227, 235, 237, 254, 259, 264, 279, 282, 289, 297, 300, 322, 326, 334, 342, 348, 359, 363, 373, 379, 381, 409, 411, 421, 434, 459, 472, 479, 488, 516, 518, 535, 569, 589, 604, 623, 634, 659, 667, 699, 713, 737, 759, 769, 782, 866, 866, 876, 891, 896, 910, 924, 931, 961, 995, 1089, 1093, 1142, 1152, 1192, 1209], "ζ = 1/2": [109, 109, 123, 123, 179, 179, 189, 189, 200, 200, 221, 221, 244, 244, 258, 258, 265, 265, 284, 284, 288, 288, 327, 327, 341, 341, 359, 359, 365, 365, 370, 370, 410, 410, 447, 447, 464, 464, 492, 492, 510, 510, 530, 530, 592, 592, 632, 632, 680, 680, 691, 691, 762, 762, 765, 765, 865, 865, 886, 886, 902, 902, 929, 929, 984, 984, 1089, 1089, 1146, 1146, 1200, 1200]}, "(ζ, ζ, 0)": {"ζ = 0": [0, 0, 0, 154, 156, 156, 208, 210, 213, 217, 228, 232, 233, 234, 254, 259, 271, 280, 283, 294, 295, 301, 311, 322, 340, 345, 357, 358, 366, 368, 375, 395, 405, 405, 427, 432, 432, 448, 483, 487, 528, 537, 542, 575, 600, 621, 626, 627, 648, 648, 706, 713, 735, 759, 769, 789, 866, 866, 871, 894, 904, 911, 912, 929, 952, 996, 1089, 1095, 1139, 1156, 1190, 1214], "ζ = 1/4*": [83, 89, 149, 151, 158, 163, 178, 193, 208, 210, 223, 227, 235, 241, 246, 257, 264, 276, 284, 295, 303, 304, 308, 323, 332, 344, 345, 359, 365, 367, 378, 383, 409, 412, 440, 440, 448, 459, 480, 494, 512, 519, 528, 577, 578, 603, 616, 636, 662, 680, 687, 715, 742, 759, 764, 776, 856, 864, 887, 888, 908, 915, 917, 929, 970, 1008, 1080, 1090, 1142, 1150, 1194, 1206], "ζ = 1/2": [145, 145, 156, 156, 164, 164, 165, 165, 212, 212, 228, 228, 228, 228, 252, 252, 260, 260, 290, 290, 300, 300, 310, 310, 324, 324, 365, 365, 388, 388, 397, 397, 400, 400, 437, 437, 454, 454, 457, 457, 505, 505, 577, 577, 582, 582, 617, 617, 679, 679, 702, 702, 750, 750, 762, 762, 850, 850, 908, 908, 909, 909, 918, 918, 1015, 1015, 1070, 1070, 1144, 1144, 1197, 1197]}, "(0, 0, ζ)": {"ζ = 0": [0, 0, 0, 154, 156, 156, 208, 210, 213, 213, 228, 228, 232, 233, 254, 271, 271, 280, 294, 294, 301, 301, 301, 311, 342, 345, 357, 357, 366, 375, 395, 395, 397, 427, 432, 432, 446, 448, 448, 488, 528, 537, 537, 575, 600, 621, 621, 634, 648, 648, 648, 713, 735, 735, 759, 773, 866, 866, 871, 871, 904, 912, 912, 912, 929, 967, 1089, 1089, 1139, 1139, 1190, 1343], "ζ = 1/4*": [79, 79, 145, 157, 168, 168, 192, 200, 200, 201, 224, 224, 234, 241, 250, 258, 258, 279, 279, 281, 281, 293, 293, 303, 340, 346, 361, 361, 361, 386, 391, 404, 404, 426, 428, 437, 437, 458, 458, 483, 515, 533, 533, 581, 614, 620, 620, 640, 647, 647, 654, 710, 734, 734, 765, 771, 867, 867, 869, 869, 894, 899, 912, 912, 922, 964, 1084, 1084, 1151, 1151, 1208, 1345], "ζ = 1/2": [135, 135, 164, 164, 164, 173, 190, 203, 203, 212, 212, 227, 233, 233, 234, 237, 243, 265, 265, 282, 285, 291, 291, 309, 335, 343, 347, 358, 366, 366, 404, 410, 410, 412, 428, 442, 442, 466, 466, 478, 506, 530, 530, 586, 618, 618, 624, 644, 646, 646, 664, 705, 730, 730, 768, 768, 861, 861, 873, 875, 882, 890, 911, 911, 918, 961, 1080, 1080, 1161, 1161, 1225, 1344]}}, "density_of_states": {"bin_width_cm-1": 100, "percent_of_modes": [1, 11, 19, 14, 12, 7, 8, 7, 7, 7, 3, 3, 2, 0]}, "mean_frequency_cm-1": 530, "mean_frequency_by_element_cm-1": {"Ca": 239, "Si": 583, "B": 785, "O": 533}, "debye_temperature_of_the_mean_frequency_K": 1017, "widest_gap_cm-1": 61, "branch_groups": [{"branches": 56, "range_cm-1": [0, 789], "kinetic_energy_percent": {"O": 61, "Ca": 21, "B": 12}}, {"branches": 10, "range_cm-1": [850, 1015], "kinetic_energy_percent": {"O": 55, "B": 24, "Si": 21}}, {"branches": 2, "range_cm-1": [1057, 1095], "kinetic_energy_percent": {"O": 68, "B": 22}}, {"branches": 2, "range_cm-1": [1139, 1175], "kinetic_energy_percent": {"B": 67, "O": 32}}, {"branches": 2, "range_cm-1": [1190, 1345], "kinetic_energy_percent": {"B": 68, "O": 30}}], "zero_point_energy_meV_per_atom": 98.6, "vibrational_free_energy_meV_per_atom": {"50 K": 99, "100 K": 98, "200 K": 93, "298 K": 83, "600 K": 23, "1000 K": -108}, "vibrational_entropy_J_per_K_mol_atoms": {"50 K": 0.3, "100 K": 2.0, "200 K": 7.2, "298 K": 12.5, "600 K": 25.5, "1000 K": 37.0}, "isochoric_heat_capacity_J_per_K_mol_atoms": {"50 K": 0.9, "100 K": 4.5, "200 K": 11.0, "298 K": 15.3, "600 K": 21.3, "1000 K": 23.5}, "isochoric_specific_heat_at_298_K_J_per_g_K": 0.761, "mean_on_site_force_constant_N_per_m": {"Ca": 157, "Si": 715, "B": 455, "O": 338}, "rms_displacement_along_one_axis_at_298_K_Å": {"Ca": 0.07, "Si": 0.056, "B": 0.065, "O": 0.07}, "rms_displacement_along_one_axis_at_0_K_Å": {"Ca": 0.045, "Si": 0.039, "B": 0.051, "O": 0.052}, "rms_displacement_by_axis_at_298_K_Å": {"Ca": {"c": 0.071, "perpendicular to c": 0.07}, "Si": {"c": 0.061, "perpendicular to c": 0.053}, "B": {"c": 0.062, "perpendicular to c": 0.067}, "O": {"c": 0.068, "perpendicular to c": 0.071}}}, "ground_state": {"method": "r²SCAN", "program": "dft", "energy_above_hull_meV_per_atom": 0, "magnetic_order": "none"}, "notes_on_the_results": {"notes": ["The zone's boundary is listed only where a wave doubles the cell. The softest mode there has 46% of its kinetic energy on O and 37% on Ca, and moves the atoms mostly along c."]}, "run_times": {"this_property": ["r²SCAN single point (24 atoms, 64 k-points): 17 s on 4 vCPUs (AMD EPYC).", "r²SCAN single point, 73 runs: from 7 s (24 atoms, 64 k-points) to 28 s (48 atoms, 32 k-points) on 16 vCPUs (AMD EPYC), summing to 21 min.", "r²SCAN single point, 58 runs: from 16 s (48 atoms, 32 k-points) to 39 s (96 atoms, 16 k-points) on 16 vCPUs (AMD EPYC), summing to 26 min.", "r²SCAN DFPT permittivity and Born charges with their ground state (24 atoms, 48 k-points, further k-points of its own for the field's response): 13 s on 16 vCPUs (AMD EPYC).", "phonopy, phonon spectrum and thermal properties from given force constants (24 atoms): 5 s on 4 vCPUs (AMD EPYC).", "phonopy, phonon density of states from given force constants (24 atoms): 3 s on 4 vCPUs (AMD EPYC).", "phonopy, phonon dispersion from given force constants (24 atoms): 3 s on 4 vCPUs (AMD EPYC).", "Together these used 13 vCPU-hours."]}}